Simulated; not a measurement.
{"formula": "YOF", "space_group": "Fddd", "property": "electronic permittivity and Born charges", "method": {"name": "HSE06 perturbation theory, with the ions held, on the structure from r²SCAN", "program": "dft", "known_error": "In our tests of HSE06 on 19 crystals without moments, the electronic permittivity was typically 2% from the measured one, and at worst 35% too low."}, "notes": ["The indices and the reflectance, at normal incidence, hold well below the gap and above the vibrations, and the polarisability is by Clausius and Mossotti's relation. A single permittivity is a mean over directions, and the single index and the reflectance follow from the mean electronic permittivity. The principal indices are listed lowest first, and the birefringence is their spread.", "Tensors have x along a and y in the plane of a and b, and a Born tensor is that of the atom at its site's listed position, with a row for each direction of the field.", "The remaining notes are on the crystal's structure and ground state.", "The gap in r²SCAN is typically 20 to 30% too narrow, by our tests."], "caution": "Some of these results are doubtful; see the notes after them.", "values": {"electronic_permittivity": 2.93, "refractive_index": 1.71, "principal_refractive_indices": [1.687, 1.716, 1.729], "birefringence": 0.042, "reflectance_below_the_gap": 0.069, "electronic_polarisability_Å3_per_formula_unit": 4.03, "electronic_permittivity_tensor": [[2.85, 0, 0], [0, 2.94, 0], [0, 0, 2.99]], "born_charges_e": [{"site": "Y", "mean": 3.66, "tensor": [[3.45, 0, 0.49], [0, 3.72, 0], [0.5, 0, 3.81]]}, {"site": "O", "mean": -2.3, "tensor": [[-2.24, -0.37, 0], [-0.37, -2.21, 0], [0, 0, -2.46]]}, {"site": "F", "mean": -1.36, "tensor": [[-1.21, 0.33, -0.14], [0.43, -1.51, 0.68], [-0.22, 0.64, -1.35]]}]}, "measured": ["Measured on YOF (orthorhombic): refractive index 1.76 (at 589 nm)."], "structure": {"origin_choice": 2, "cell": {"a": 7.367, "b": 8.742, "c": 10.716}, "sites": [["Y", "16f", 0.125, 0.4248, 0.125], ["O", "16g", 0.125, 0.125, 0.4919], ["F", "16c", 0, 0, 0]], "relaxed_in": "r²SCAN", "starting_structure": "a calculated one from the Open Quantum Materials Database"}, "ground_state": {"method": "r²SCAN", "program": "dft", "energy_above_hull_meV_per_atom": 64, "magnetic_order": "none"}, "notes_on_the_results": {"notes": ["The structure's stability wasn't tested in HSE06. In r²SCAN a vibration at Γ is imaginary, at 104i cm⁻¹.", "The remaining notes are on the crystal's structure and ground state.", "The crystal lies 64 meV per atom above another structure of this formula, a measured one (COD 2106385) in space group R-3m."]}, "run_times": {"this_property": ["HSE06 single point (12 atoms, 16 k-points): 8 s on 16 vCPUs (AMD EPYC).", "HSE06 DFPT permittivity and Born charges with their ground state (12 atoms, 16 k-points, further k-points of its own for the field's response): 29 s on 16 vCPUs (AMD EPYC).", "Together these used 9.9 vCPU-minutes."]}}